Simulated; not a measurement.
{"formula": "Li4Ta3NbO12", "space_group": "R3", "property": "dielectric response", "method": {"name": "r²SCAN perturbation theory, at 0 K", "program": "dft", "known_error": "In our tests against measurements, in r²SCAN, electronic permittivities under 5, in transition metals' compounds, were typically 10% off (4 crystals), and static ones from 20 to 40 were 16% off (20, mostly measured at room temperature)."}, "notes": ["The indices and the reflectance, at normal incidence, hold well below the gap and above the vibrations, and the polarisability is by Clausius and Mossotti's relation. A single permittivity is a mean over directions, and the single index and the reflectance follow from the mean electronic permittivity. The principal indices are listed lowest first, and the birefringence is their spread.", "Tensors have x along a and y in the plane of a and b, and a Born tensor is that of the atom at its site's listed position, with a row for each direction of the field. An element's sites are numbered in the structure's order.", "The listed frequencies are harmonic, at Γ and transverse, with each degenerate set given once. Stability away from Γ wasn't calculated.", "The static permittivity is for a cell that keeps its shape, so it leaves out any part from a piezoelectric strain.", "The values leave out spin–orbit coupling.", "The remaining notes are on the crystal's structure and ground state.", "In a wide-gap oxide of Ti, V, Nb, Ta, Mo or W, the gap in r²SCAN is typically 0 to 15% below the measured edge of absorption, by our tests."], "caution": "Some of these results are doubtful; see the notes after them.", "structure": {"cell": {"a": 5.136, "c": 27.638}, "sites": [["Li", "3a", 0, 0, 0], ["Li", "3a", 0, 0, 0.2489], ["Li", "3a", 0, 0, 0.4987], ["Li", "3a", 0, 0, 0.7482], ["Ta", "3a", 0, 0, 0.1405], ["Ta", "3a", 0, 0, 0.3905], ["Ta", "3a", 0, 0, 0.8904], ["Nb", "3a", 0, 0, 0.6402], ["O", "9b", 0.0459, 0.7025, 0.3567], ["O", "9b", 0.0469, 0.3439, 0.1067], ["O", "9b", 0.0469, 0.3436, 0.6066], ["O", "9b", 0.0471, 0.703, 0.8567]], "relaxed_in": "r²SCAN", "starting_structure": "an ordered model of a disordered alloy, made by putting other elements into a structure from the Materials Project or the Crystallography Open Database and relaxing it with the learned potential PET-OMat"}, "values": {"static_permittivity": 37.9, "electronic_permittivity": 4.72, "ionic_permittivity": 33.2, "refractive_index": 2.17, "principal_refractive_indices": [2.17, 2.175, 2.175], "birefringence": 0.004, "reflectance_below_the_gap": 0.137, "electronic_polarisability_Å3_per_formula_unit": 27.8, "static_permittivity_tensor": [[41.1, 0, 0], [0, 41.1, 0], [0, 0, 31.5]], "electronic_permittivity_tensor": [[4.73, 0, 0], [0, 4.73, 0], [0, 0, 4.71]], "born_charges_e": [{"site": "Li1", "mean": 1.11, "tensor": [[1.18, -0.18, 0], [0.18, 1.18, 0], [0, 0, 0.97]]}, {"site": "Li2", "mean": 1.13, "tensor": [[1.17, 0.21, 0], [-0.21, 1.17, 0], [0, 0, 1.03]]}, {"site": "Li3", "mean": 1.13, "tensor": [[1.16, -0.18, 0], [0.18, 1.16, 0], [0, 0, 1.06]]}, {"site": "Li4", "mean": 1.12, "tensor": [[1.15, 0.18, 0], [-0.18, 1.15, 0], [0, 0, 1.06]]}, {"site": "Ta1", "mean": 7.11, "tensor": [[7.09, 1.41, 0], [-1.41, 7.09, 0], [0, 0, 7.13]]}, {"site": "Ta2", "mean": 7.15, "tensor": [[7.18, -1.47, 0], [1.47, 7.18, 0], [0, 0, 7.08]]}, {"site": "Ta3", "mean": 7.15, "tensor": [[7.22, -1.51, 0], [1.51, 7.22, 0], [0, 0, 7.02]]}, {"site": "Nb", "mean": 7.11, "tensor": [[7.24, 1.45, 0], [-1.45, 7.24, 0], [0, 0, 6.86]]}, {"site": "O1", "mean": -2.75, "tensor": [[-3.2, 1.14, 1.53], [1.06, -2.38, -0.99], [1.45, -1.0, -2.67]]}, {"site": "O2", "mean": -2.75, "tensor": [[-1.64, 0.19, -0.11], [0.23, -3.87, 1.75], [-0.16, 1.75, -2.73]]}, {"site": "O3", "mean": -2.76, "tensor": [[-1.63, 0.24, -0.14], [0.27, -4.02, 1.86], [-0.17, 1.74, -2.62]]}, {"site": "O4", "mean": -2.75, "tensor": [[-3.14, 1.09, 1.46], [1.03, -2.38, -0.97], [1.44, -1.01, -2.72]]}], "infrared_active_frequencies_cm-1": [120, 132, 149, 155, 168, 197, 210, 223, 240, 246, 259, 265, 271, 278, 301, 319, 351, 354, 360, 362, 364, 369, 383, 393, 407, 411, 453, 455, 459, 467, 580, 602, 620, 627, 667, 873, 884, 911], "permittivity_that_each_adds": [0.04, 1.85, 13.6, 0.0, 0.03, 0.31, 0.0, 7.48, 0.04, 0.21, 3.13, 0.05, 0.0, 0.0, 0.02, 1.83, 0.0, 0.0, 0.1, 0.05, 1.02, 0.41, 0.09, 0.0, 0.0, 0.0, 0.0, 0.09, 0.0, 0.0, 1.76, 0.98, 0.03, 0.03, 0.01, 0.0, 0.0, 0.0], "other_optical_frequencies_cm-1": [], "highest_polar_longitudinal_frequency_cm-1": 911}, "ground_state": {"method": "r²SCAN", "program": "dft", "energy_above_hull_meV_per_atom": 1, "magnetic_order": "none"}, "notes_on_the_results": {"notes": ["The k-mesh may be coarse for the vibrations. It wasn't refined further, since a small error in their forces would change the static permittivity by under 4%.", "Of the 33.2 that the ions add to the mean permittivity, 13.6 comes from the vibration at 149 cm⁻¹ (kinetic energy 55% O, 24% Nb and 19% Ta), 7.48 from that at 223 cm⁻¹ (72% O and 10% Nb) and 3.13 from that at 259 cm⁻¹ (91% O). The lowest vibration that adds 0.1 or more is at 132 cm⁻¹ (57% Ta, 26% O and 14% Nb), and adds 1.85. The polar vibrations' mean frequency, weighted by what each adds and taken over inverse squares, is 185 cm⁻¹.", "The lowest optical vibration's kinetic energy is 77% Ta and 19% O, and the highest one's 99% O."]}, "run_times": {"this_property": ["r²SCAN DFPT Γ-point phonons, permittivity and Born charges with their ground state (20 atoms, 49 k-points, 49-point k-mesh for the density and further k-points of its own for the field's response): 32 s on 16 vCPUs (AMD EPYC)."]}}